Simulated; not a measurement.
{"material": "amorphous Be₀.₅Hf₀.₅O₁.₂₉N₀.₁₄ on 4H-SiC", "family": "amorphous insulators on GaN and silicon carbide", "design": {"channel": "4H-SiC", "host": "Be", "guest": "Hf", "share": 0.5, "nitrogen": 0.1}, "what": "one periodic stack of amorphous Be₀.₅Hf₀.₅O₁.₂₉N₀.₁₄ and 4H-SiC(0001), with two interfaces", "formula": "Be23Hf23C120H24N8O69Si120", "method": "Quenched from the melt with the learned potential PET-MAD, and partly relaxed in r²SCAN with the channel's inner planes held. The barriers use this stack's line-up, HSE06 edges for the channel, and dielectric-dependent PBE0 edges for the vibrating glass. The channel is two mirrored halves, whose backs are capped with hydrogen and face each other across a gap.", "check_against_measurements": {"summary": "Barriers for holes were compared with 18 photoemission values from three groups, mostly of simple oxides on GaN. A change of insulator within one group's values was 0.63 eV off, against 1.03 eV for predicting no change, but among the metal oxides alone it was hardly better than predicting no change. Barriers for electrons failed the same check (1.6 eV off, no better than no change), and oxynitrides, the interface's own dipole and the other properties are unchecked.", "properties": {"barrier for holes": {"bar": "missed, with an error in a change of 0.63 eV, where 0.5 was allowed and predicting no change gives 1.03", "least_change_taken_as_resolved": "0.65 eV"}}, "failed": {"barrier for electrons": "an error in a change of 1.63 eV, against a bar of 0.50 and 1.60 for predicting no change"}}, "known_limit": "Against 12 measured cases on GaN and SiC, ten of this method's conduction edges were within about 0.8 eV, as often high as low. MgO's was about 3 eV too low, and that of an oxide of Al and Ti 1.5 eV too high. So a change in the barrier for electrons between insulators was no better than predicting none.", "caveats": ["By our own rule, a cell is partly crystallised if its cations' strongest Bragg peak is over half a perfect crystal's. Glassy ones have 0.15 to 0.4 of it, and some lie between.", "The hybrid's gaps of these glasses can miss those of real films by about 2 eV either way. Silica's is 9.9 eV against a measured 8.9 (Afanas'ev and Stesmans, 2000), and MgO's barriers on GaN are 2.3 eV for holes and 0.1 for electrons, against a measured 1.2 and 2.8 (Supardan and colleagues, 2019)."], "against_photoemission": "This very pair wasn't compared. In the check's Al₂Hf₂O₇ on 4H-SiC, the insulator's conduction edge over the channel's valence edge is 0.24 eV below one group's measured value, and the barrier for holes is 1.01 eV above one group's measured value. In the check's HfO₂ on 4H-SiC, the insulator's conduction edge over the channel's valence edge is 0.23 eV above one group's measured value, and the barrier for holes is 0.57 eV above one group's measured value. Nitrogen moves the valence edge, and this design may miss by another amount.", "quench_ps": 14.1, "partly_crystallised": false, "strongest_bragg_peak_of_the_cations": 0.155, "barriers_ev": {"electrons": 0.806, "holes": 1.802}, "r2scan_gap_at_one_k_point_ev": 2.573, "largest_force_left_ev_angstrom": 0.102, "structure_from_learned_potential": {"lattice_angstrom": [[9.228, 5.328, 0.0], [-9.228, 5.328, 0.0], [0.0, 0.0, 43.705]], "sites_fractional": [["Si", 0.009, 0.5055, 0.6282], ["Si", 0.1659, 0.8336, 0.6255], ["Si", 0.0009, 0.0024, 0.6266], ["Si", 0.1677, 0.3356, 0.6269], ["Si", 0.3388, 0.6784, 0.6282], ["Si", 0.3351, 0.1688, 0.6261], ["Si", 0.5035, 0.5035, 0.6273], ["Si", 0.6695, 0.8369, 0.6269], ["Si", 0.5068, 0.007, 0.6285], ["Si", 0.6741, 0.3378, 0.6279], ["Si", 0.8372, 0.6699, 0.6272], ["Si", 0.8341, 0.1671, 0.6264], ["C", 0.1712, 0.6708, 0.6115], ["C", 0.3368, 0.0019, 0.6136], ["C", 0.1678, 0.1689, 0.6125], ["C", 0.3364, 0.505, 0.6141], ["C", 0.5058, 0.8403, 0.6128], ["C", 0.5048, 0.3372, 0.6134], ["C", 0.669, 0.6688, 0.6133], ["C", 0.8354, 0.0019, 0.6122], ["C", 0.6697, 0.1711, 0.6125], ["C", 0.8387, 0.5045, 0.6135], ["C", 0.0004, 0.8365, 0.6121], ["C", 0.0013, 0.3345, 0.6129], ["Si", 0.1674, 0.6671, 0.5693], ["Si", 0.3343, 1.0, 0.5697], ["Si", 0.1664, 0.1669, 0.5693], ["Si", 0.3337, 0.501, 0.57], ["Si", 0.5008, 0.8348, 0.5697], ["Si", 0.5011, 0.3343, 0.5697], ["Si", 0.6668, 0.6668, 0.5696], ["Si", 0.8334, 0.0002, 0.5692], ["Si", 0.667, 0.1673, 0.5695], ["Si", 0.8345, 0.5007, 0.5699], ["Si", 0.9996, 0.8335, 0.5691], ["Si", 0.0001, 0.3336, 0.5696], ["C", 0.1667, 0.5, 0.5551], ["C", 0.3333, 0.8333, 0.5551], ["C", 0.1667, 1.0, 0.5551], ["C", 0.3333, 0.3333, 0.5551], ["C", 0.5, 0.6667, 0.5551], ["C", 0.5, 0.1667, 0.5551], ["C", 0.6667, 0.5, 0.5551], ["C", 0.8333, 0.8333, 0.5551], ["C", 0.6667, 1.0, 0.5551], ["C", 0.8333, 0.3333, 0.5551], ["C", 0.0, 0.6667, 0.5551], ["C", 0.0, 0.1667, 0.5551], ["Si", 0.1667, 0.5, 0.5118], ["Si", 0.3333, 0.8333, 0.5118], ["Si", 0.1667, 1.0, 0.5118], ["Si", 0.3333, 0.3333, 0.5118], ["Si", 0.5, 0.6667, 0.5118], ["Si", 0.5, 0.1667, 0.5118], ["Si", 0.6667, 0.5, 0.5118], ["Si", 0.8333, 0.8333, 0.5118], ["Si", 0.6667, 1.0, 0.5118], ["Si", 0.8333, 0.3333, 0.5118], ["Si", 0.0, 0.6667, 0.5118], ["Si", 0.0, 0.1667, 0.5118], ["C", 0.1667, 0.6667, 0.4974], ["C", 0.3333, 0.0, 0.4974], ["C", 0.1667, 0.1667, 0.4974], ["C", 0.3333, 0.5, 0.4974], ["C", 0.5, 0.8333, 0.4974], ["C", 0.5, 0.3333, 0.4974], ["C", 0.6667, 0.6667, 0.4974], ["C", 0.8333, 0.0, 0.4974], ["C", 0.6667, 0.1667, 0.4974], ["C", 0.8333, 0.5, 0.4974], ["C", 0.0, 0.8333, 0.4974], ["C", 0.0, 0.3333, 0.4974], ["Si", 0.1667, 0.6667, 0.4542], ["Si", 0.3333, 0.0, 0.4542], ["Si", 0.1667, 0.1667, 0.4542], ["Si", 0.3333, 0.5, 0.4542], ["Si", 0.5, 0.8333, 0.4542], ["Si", 0.5, 0.3333, 0.4542], ["Si", 0.6667, 0.6667, 0.4542], ["Si", 0.8333, 0.0, 0.4542], ["Si", 0.6667, 0.1667, 0.4542], ["Si", 0.8333, 0.5, 0.4542], ["Si", 0.0, 0.8333, 0.4542], ["Si", 0.0, 0.3333, 0.4542], ["C", 1.0, 0.5, 0.4399], ["C", 0.1667, 0.8333, 0.4399], ["C", 0.0, 0.0, 0.4399], ["C", 0.1667, 0.3333, 0.4399], ["C", 0.3333, 0.6667, 0.4399], ["C", 0.3333, 0.1667, 0.4399], ["C", 0.5, 0.5, 0.4399], ["C", 0.6667, 0.8333, 0.4399], ["C", 0.5, 1.0, 0.4399], ["C", 0.6667, 0.3333, 0.4399], ["C", 0.8333, 0.6667, 0.4399], ["C", 0.8333, 0.1667, 0.4399], ["Si", 1.0, 0.5, 0.3966], ["Si", 0.1667, 0.8333, 0.3966], ["Si", 0.0, 0.0, 0.3966], ["Si", 0.1667, 0.3333, 0.3966], ["Si", 0.3333, 0.6667, 0.3966], ["Si", 0.3333, 0.1667, 0.3966], ["Si", 0.5, 0.5, 0.3966], ["Si", 0.6667, 0.8333, 0.3966], ["Si", 0.5, 1.0, 0.3966], ["Si", 0.6667, 0.3333, 0.3966], ["Si", 0.8333, 0.6667, 0.3966], ["Si", 0.8333, 0.1667, 0.3966], ["C", 0.1667, 0.6667, 0.3822], ["C", 0.3333, 0.0, 0.3822], ["C", 0.1667, 0.1667, 0.3822], ["C", 0.3333, 0.5, 0.3822], ["C", 0.5, 0.8333, 0.3822], ["C", 0.5, 0.3333, 0.3822], ["C", 0.6667, 0.6667, 0.3822], ["C", 0.8333, 0.0, 0.3822], ["C", 0.6667, 0.1667, 0.3822], ["C", 0.8333, 0.5, 0.3822], ["C", 0.0, 0.8333, 0.3822], ["C", 0.0, 0.3333, 0.3822], ["H", 0.1667, 0.6667, 0.3577], ["H", 0.3333, 0.0, 0.3577], ["H", 0.1667, 0.1667, 0.3577], ["H", 0.3333, 0.5, 0.3577], ["H", 0.5, 0.8333, 0.3577], ["H", 0.5, 0.3333, 0.3577], ["H", 0.6667, 0.6667, 0.3577], ["H", 0.8333, 0.0, 0.3577], ["H", 0.6667, 0.1667, 0.3577], ["H", 0.8333, 0.5, 0.3577], ["H", 0.0, 0.8333, 0.3577], ["H", 0.0, 0.3333, 0.3577], ["Si", 0.9982, 0.4964, 0.0018], ["Si", 0.1621, 0.8317, 0.9996], ["Si", 0.0039, 0.0013, 0.0015], ["Si", 0.1695, 0.3397, 0.0007], ["Si", 0.3341, 0.6671, 1.0], ["Si", 0.3317, 0.1687, 0.9995], ["Si", 0.5007, 0.5068, 0.9961], ["Si", 0.6737, 0.8374, 0.0004], ["Si", 0.5009, 0.0014, 0.9992], ["Si", 0.6658, 0.3308, 0.9984], ["Si", 0.831, 0.666, 0.0005], ["Si", 0.8409, 0.1658, 0.9991], ["C", 0.1664, 0.667, 0.0142], ["C", 0.3323, 0.0003, 0.0135], ["C", 0.1683, 0.1703, 0.0143], ["C", 0.3356, 0.5026, 0.0146], ["C", 0.5024, 0.8352, 0.0132], ["C", 0.5001, 0.3361, 0.0123], ["C", 0.6665, 0.6675, 0.0141], ["C", 0.8371, 0.0015, 0.0151], ["C", 0.6703, 0.1657, 0.0129], ["C", 0.8312, 0.4985, 0.0143], ["C", 0.999, 0.8325, 0.0149], ["C", 0.0004, 0.3324, 0.0152], ["Si", 0.1668, 0.6668, 0.0576], ["Si", 0.3333, 0.0002, 0.0572], ["Si", 0.1674, 0.1677, 0.0577], ["Si", 0.3342, 0.5005, 0.0574], ["Si", 0.5004, 0.8337, 0.0572], ["Si", 0.5, 0.3344, 0.0565], ["Si", 0.6661, 0.6662, 0.0573], ["Si", 0.8338, 0.0003, 0.0579], ["Si", 0.6675, 0.1665, 0.0569], ["Si", 0.8323, 0.4994, 0.0576], ["Si", 0.9997, 0.8329, 0.0579], ["Si", 0.9998, 0.3329, 0.058], ["C", 0.1667, 0.5, 0.0719], ["C", 0.3333, 0.8333, 0.0719], ["C", 0.1667, 1.0, 0.0719], ["C", 0.3333, 0.3333, 0.0719], ["C", 0.5, 0.6667, 0.0719], ["C", 0.5, 0.1667, 0.0719], ["C", 0.6667, 0.5, 0.0719], ["C", 0.8333, 0.8333, 0.0719], ["C", 0.6667, 1.0, 0.0719], ["C", 0.8333, 0.3333, 0.0719], ["C", 0.0, 0.6667, 0.0719], ["C", 0.0, 0.1667, 0.0719], ["Si", 0.1667, 0.5, 0.1152], ["Si", 0.3333, 0.8333, 0.1152], ["Si", 0.1667, 1.0, 0.1152], ["Si", 0.3333, 0.3333, 0.1152], ["Si", 0.5, 0.6667, 0.1152], ["Si", 0.5, 0.1667, 0.1152], ["Si", 0.6667, 0.5, 0.1152], ["Si", 0.8333, 0.8333, 0.1152], ["Si", 0.6667, 1.0, 0.1152], ["Si", 0.8333, 0.3333, 0.1152], ["Si", 0.0, 0.6667, 0.1152], ["Si", 0.0, 0.1667, 0.1152], ["C", 0.1667, 0.6667, 0.1297], ["C", 0.3333, 0.0, 0.1297], ["C", 0.1667, 0.1667, 0.1297], ["C", 0.3333, 0.5, 0.1297], ["C", 0.5, 0.8333, 0.1297], ["C", 0.5, 0.3333, 0.1297], ["C", 0.6667, 0.6667, 0.1297], ["C", 0.8333, 0.0, 0.1297], ["C", 0.6667, 0.1667, 0.1297], ["C", 0.8333, 0.5, 0.1297], ["C", 0.0, 0.8333, 0.1297], ["C", 0.0, 0.3333, 0.1297], ["Si", 0.1667, 0.6667, 0.1728], ["Si", 0.3333, 0.0, 0.1728], ["Si", 0.1667, 0.1667, 0.1728], ["Si", 0.3333, 0.5, 0.1728], ["Si", 0.5, 0.8333, 0.1728], ["Si", 0.5, 0.3333, 0.1728], ["Si", 0.6667, 0.6667, 0.1728], ["Si", 0.8333, 0.0, 0.1728], ["Si", 0.6667, 0.1667, 0.1728], ["Si", 0.8333, 0.5, 0.1728], ["Si", 0.0, 0.8333, 0.1728], ["Si", 0.0, 0.3333, 0.1728], ["C", 1.0, 0.5, 0.1871], ["C", 0.1667, 0.8333, 0.1871], ["C", 0.0, 0.0, 0.1871], ["C", 0.1667, 0.3333, 0.1871], ["C", 0.3333, 0.6667, 0.1871], ["C", 0.3333, 0.1667, 0.1871], ["C", 0.5, 0.5, 0.1871], ["C", 0.6667, 0.8333, 0.1871], ["C", 0.5, 1.0, 0.1871], ["C", 0.6667, 0.3333, 0.1871], ["C", 0.8333, 0.6667, 0.1871], ["C", 0.8333, 0.1667, 0.1871], ["Si", 1.0, 0.5, 0.2304], ["Si", 0.1667, 0.8333, 0.2304], ["Si", 0.0, 0.0, 0.2304], ["Si", 0.1667, 0.3333, 0.2304], ["Si", 0.3333, 0.6667, 0.2304], ["Si", 0.3333, 0.1667, 0.2304], ["Si", 0.5, 0.5, 0.2304], ["Si", 0.6667, 0.8333, 0.2304], ["Si", 0.5, 1.0, 0.2304], ["Si", 0.6667, 0.3333, 0.2304], ["Si", 0.8333, 0.6667, 0.2304], ["Si", 0.8333, 0.1667, 0.2304], ["C", 0.1667, 0.6667, 0.2449], ["C", 0.3333, 0.0, 0.2449], ["C", 0.1667, 0.1667, 0.2449], ["C", 0.3333, 0.5, 0.2449], ["C", 0.5, 0.8333, 0.2449], ["C", 0.5, 0.3333, 0.2449], ["C", 0.6667, 0.6667, 0.2449], ["C", 0.8333, 0.0, 0.2449], ["C", 0.6667, 0.1667, 0.2449], ["C", 0.8333, 0.5, 0.2449], ["C", 0.0, 0.8333, 0.2449], ["C", 0.0, 0.3333, 0.2449], ["H", 0.1667, 0.6667, 0.2694], ["H", 0.3333, 0.0, 0.2694], ["H", 0.1667, 0.1667, 0.2694], ["H", 0.3333, 0.5, 0.2694], ["H", 0.5, 0.8333, 0.2694], ["H", 0.5, 0.3333, 0.2694], ["H", 0.6667, 0.6667, 0.2694], ["H", 0.8333, 0.0, 0.2694], ["H", 0.6667, 0.1667, 0.2694], ["H", 0.8333, 0.5, 0.2694], ["H", 0.0, 0.8333, 0.2694], ["H", 0.0, 0.3333, 0.2694], ["O", 0.8445, 0.6772, 0.6658], ["O", 0.8645, 0.5157, 0.7171], ["Hf", 0.3112, 0.8305, 0.9359], ["O", 0.833, 0.7683, 0.8071], ["O", 0.8764, 0.1625, 0.9616], ["O", 0.234, 0.5547, 0.8094], ["Be", 0.6896, 0.1845, 0.68], ["O", 0.1869, 0.1524, 0.8958], ["O", 0.6959, 0.8609, 0.852], ["O", 0.1702, 0.3635, 0.9632], ["Be", 0.7444, 0.1838, 0.8501], ["O", 0.9877, 0.9597, 0.8489], ["Hf", 0.6675, 0.3814, 0.8643], ["O", 0.4851, 0.5425, 0.7996], ["O", 0.4502, 0.6912, 0.7634], ["Be", 0.4181, 0.8175, 0.7663], ["Be", 0.1854, 0.688, 0.6761], ["O", 0.5314, 0.0355, 0.6662], ["Be", 0.6162, 0.698, 0.9459], ["Hf", 0.8143, 0.8098, 0.8831], ["Hf", 0.9661, 0.6246, 0.9383], ["O", 0.1551, 0.6871, 0.7115], ["O", 0.713, 0.5405, 0.7678], ["O", 0.6499, 0.6572, 0.7213], ["Hf", 0.4859, 0.5138, 0.895], ["N", 0.0427, 0.5152, 0.6658], ["O", 0.166, 0.3313, 0.6652], ["O", 0.7312, 0.9026, 0.7773], ["O", 0.2142, 0.3917, 0.7676], ["Be", 0.2635, 0.5213, 0.8449], ["O", 0.0072, 0.003, 0.9638], ["Hf", 0.8686, 0.359, 0.7453], ["O", 0.6871, 0.3356, 0.6657], ["O", 0.7453, 0.241, 0.8824], ["O", 0.8666, 0.012, 0.7125], ["O", 0.3686, 0.985, 0.7184], ["Hf", 0.48, 0.1819, 0.9338], ["O", 0.0131, 0.3546, 0.9137], ["Be", 0.861, 0.9946, 0.9479], ["Be", 0.877, 0.3451, 0.901], ["N", 0.3251, 0.9977, 0.9119], ["O", 0.6426, 0.4408, 0.8188], ["O", 0.4321, 0.6065, 0.8576], ["Be", 0.3533, 0.555, 0.7861], ["O", 0.6785, 0.843, 0.6649], ["Hf", 0.4931, 0.6911, 0.6952], ["O", 0.1537, 0.6567, 0.9122], ["N", 0.0432, 0.4007, 0.7184], ["O", 0.1481, 0.5332, 0.8657], ["Be", 0.5101, 0.4635, 0.8263], ["Be", 0.5213, 0.7709, 0.8491], ["O", 0.8701, 0.4934, 0.9009], ["Be", 0.1601, 0.6304, 0.7926], ["Hf", 0.2156, 0.177, 0.8525], ["Hf", 0.8427, 0.9768, 0.8186], ["O", 0.8718, 0.4826, 0.8429], ["O", 0.6536, 0.3104, 0.9614], ["Be", 0.1593, 0.4914, 0.9014], ["O", 0.6813, 0.2963, 0.7723], ["Be", 0.0202, 0.0199, 0.7078], ["O", 0.3195, 0.161, 0.961], ["N", 0.067, 0.1123, 0.7992], ["Be", 0.4588, 0.9424, 0.6961], ["Hf", 0.1226, 0.9888, 0.9253], ["O", 0.225, 0.0098, 0.7691], ["Be", 0.6044, 0.3818, 0.7835], ["Hf", 0.0797, 0.9093, 0.8054], ["Hf", 0.1616, 0.836, 0.7382], ["Hf", 0.863, 0.5855, 0.8027], ["Be", 0.014, 0.3172, 0.9477], ["N", 0.1438, 0.8215, 0.9596], ["O", 0.4303, 0.3508, 0.8533], ["O", 0.6048, 0.1788, 0.8361], ["Hf", 0.7331, 0.0299, 0.7412], ["O", 0.1414, 0.8162, 0.6627], ["O", 0.1717, 0.1691, 0.7212], ["O", 0.8179, 0.1458, 0.6642], ["O", 0.5103, 0.5079, 0.6664], ["Hf", 0.6992, 0.5168, 0.6983], ["O", 0.069, 0.7345, 0.8283], ["Be", 0.8246, 0.9955, 0.677], ["O", 0.4873, 0.0003, 0.961], ["O", 0.5454, 0.8793, 0.7159], ["Hf", 0.33, 0.3158, 0.6927], ["O", 0.8889, 0.1993, 0.7679], ["O", 0.2755, 0.0373, 0.8299], ["O", 0.2596, 0.7706, 0.7745], ["O", 0.8306, 0.6606, 0.9628], ["O", 0.5129, 0.3327, 0.7139], ["O", 0.3287, 0.1784, 0.663], ["O", 0.8991, 0.9635, 0.9143], ["O", 0.8619, 0.1723, 0.8305], ["Hf", 0.2278, 0.2012, 0.7662], ["O", 0.438, 0.2753, 0.7736], ["Be", 0.0738, 0.3952, 0.6822], ["O", 0.6294, 0.7146, 0.9105], ["Hf", 0.0368, 0.6327, 0.8695], ["N", 0.6959, 0.1848, 0.7191], ["O", 0.0328, 0.8807, 0.7113], ["O", 0.9927, 0.4904, 0.7853], ["O", 0.5395, 0.345, 0.904], ["O", 0.9803, 0.9853, 0.6646], ["Be", 0.0046, 0.8263, 0.6776], ["Be", 0.3249, 0.5072, 0.9485], ["Be", 0.0171, 0.5346, 0.7027], ["O", 0.0057, 0.75, 0.7716], ["O", 0.331, 0.6662, 0.9621], ["O", 0.9953, 0.7839, 0.9], ["O", 0.6992, 0.5888, 0.871], ["N", 0.4934, 0.536, 0.9577], ["N", 0.3509, 0.71, 0.6669], ["Be", 0.1945, 0.4395, 0.7331], ["O", 0.304, 0.4975, 0.9121], ["O", 0.339, 0.4938, 0.714], ["Hf", 0.047, 0.3203, 0.8036], ["O", 0.5183, 0.9952, 0.7718], ["Hf", 0.4474, 0.0125, 0.8157], ["Hf", 0.5172, 0.1673, 0.742], ["Hf", 0.6426, 0.683, 0.7697], ["O", 0.9881, 0.48, 0.9641], ["O", 0.1793, 0.3366, 0.8392], ["O", 0.4563, 0.8584, 0.8346], ["O", 0.7022, 0.8518, 0.9627]]}, "structure_after_r2scan": {"lattice_angstrom": [[9.228, 5.328, 0.0], [-9.228, 5.328, 0.0], [0.0, 0.0, 43.705]], "sites_fractional": [["Si", 0.0059, 0.5011, 0.6281], ["Si", 0.1636, 0.83, 0.6255], ["Si", 0.9988, 0.002, 0.6269], ["Si", 0.1656, 0.3326, 0.6266], ["Si", 0.3366, 0.676, 0.6284], ["Si", 0.3322, 0.1655, 0.626], ["Si", 0.5008, 0.4999, 0.6272], ["Si", 0.6672, 0.8338, 0.6268], ["Si", 0.5036, 0.0035, 0.6283], ["Si", 0.6704, 0.3343, 0.6277], ["Si", 0.8343, 0.6661, 0.6272], ["Si", 0.8309, 0.1643, 0.6264], ["C", 0.1687, 0.6677, 0.6116], ["C", 0.3339, 0.9987, 0.6136], ["C", 0.166, 0.1666, 0.6123], ["C", 0.3343, 0.5026, 0.6142], ["C", 0.5036, 0.8375, 0.6128], ["C", 0.502, 0.3341, 0.6133], ["C", 0.6669, 0.666, 0.6134], ["C", 0.8329, 0.9995, 0.6121], ["C", 0.667, 0.1683, 0.6125], ["C", 0.836, 0.5012, 0.6135], ["C", 0.9984, 0.8348, 0.6127], ["C", 0.9988, 0.3311, 0.6128], ["Si", 0.1672, 0.6666, 0.5693], ["Si", 0.3338, 0.9993, 0.5697], ["Si", 0.1659, 0.1664, 0.5693], ["Si", 0.3334, 0.5007, 0.5701], ["Si", 0.5005, 0.8344, 0.5697], ["Si", 0.5007, 0.3338, 0.5697], ["Si", 0.6666, 0.6663, 0.5696], ["Si", 0.8331, 0.9999, 0.5692], ["Si", 0.6666, 0.1669, 0.5695], ["Si", 0.834, 0.5002, 0.5699], ["Si", 0.9993, 0.8334, 0.5694], ["Si", 0.9996, 0.3328, 0.5696], ["C", 0.1667, 0.5, 0.5551], ["C", 0.3333, 0.8333, 0.5551], ["C", 0.1667, 1.0, 0.5551], ["C", 0.3333, 0.3333, 0.5551], ["C", 0.5, 0.6667, 0.5551], ["C", 0.5, 0.1667, 0.5551], ["C", 0.6667, 0.5, 0.5551], ["C", 0.8333, 0.8333, 0.5551], ["C", 0.6667, 1.0, 0.5551], ["C", 0.8333, 0.3333, 0.5551], ["C", 0.0, 0.6667, 0.5551], ["C", 0.0, 0.1667, 0.5551], ["Si", 0.1667, 0.5, 0.5118], ["Si", 0.3333, 0.8333, 0.5118], ["Si", 0.1667, 1.0, 0.5118], ["Si", 0.3333, 0.3333, 0.5118], ["Si", 0.5, 0.6667, 0.5118], ["Si", 0.5, 0.1667, 0.5118], ["Si", 0.6667, 0.5, 0.5118], ["Si", 0.8333, 0.8333, 0.5118], ["Si", 0.6667, 1.0, 0.5118], ["Si", 0.8333, 0.3333, 0.5118], ["Si", 0.0, 0.6667, 0.5118], ["Si", 0.0, 0.1667, 0.5118], ["C", 0.1667, 0.6667, 0.4974], ["C", 0.3333, 0.0, 0.4974], ["C", 0.1667, 0.1667, 0.4974], ["C", 0.3333, 0.5, 0.4974], ["C", 0.5, 0.8333, 0.4974], ["C", 0.5, 0.3333, 0.4974], ["C", 0.6667, 0.6667, 0.4974], ["C", 0.8333, 0.0, 0.4974], ["C", 0.6667, 0.1667, 0.4974], ["C", 0.8333, 0.5, 0.4974], ["C", 0.0, 0.8333, 0.4974], ["C", 0.0, 0.3333, 0.4974], ["Si", 0.1667, 0.6667, 0.4542], ["Si", 0.3333, 0.0, 0.4542], ["Si", 0.1667, 0.1667, 0.4542], ["Si", 0.3333, 0.5, 0.4542], ["Si", 0.5, 0.8333, 0.4542], ["Si", 0.5, 0.3333, 0.4542], ["Si", 0.6667, 0.6667, 0.4542], ["Si", 0.8333, 0.0, 0.4542], ["Si", 0.6667, 0.1667, 0.4542], ["Si", 0.8333, 0.5, 0.4542], ["Si", 0.0, 0.8333, 0.4542], ["Si", 0.0, 0.3333, 0.4542], ["C", 1.0, 0.5, 0.4399], ["C", 0.1667, 0.8333, 0.4399], ["C", 0.0, 0.0, 0.4399], ["C", 0.1667, 0.3333, 0.4399], ["C", 0.3333, 0.6667, 0.4399], ["C", 0.3333, 0.1667, 0.4399], ["C", 0.5, 0.5, 0.4399], ["C", 0.6667, 0.8333, 0.4399], ["C", 0.5, 1.0, 0.4399], ["C", 0.6667, 0.3333, 0.4399], ["C", 0.8333, 0.6667, 0.4399], ["C", 0.8333, 0.1667, 0.4399], ["Si", 1.0, 0.5, 0.3966], ["Si", 0.1667, 0.8333, 0.3966], ["Si", 0.0, 0.0, 0.3966], ["Si", 0.1667, 0.3333, 0.3966], ["Si", 0.3333, 0.6667, 0.3966], ["Si", 0.3333, 0.1667, 0.3966], ["Si", 0.5, 0.5, 0.3966], ["Si", 0.6667, 0.8333, 0.3966], ["Si", 0.5, 1.0, 0.3966], ["Si", 0.6667, 0.3333, 0.3966], ["Si", 0.8333, 0.6667, 0.3966], ["Si", 0.8333, 0.1667, 0.3966], ["C", 0.1667, 0.6667, 0.3822], ["C", 0.3333, 0.0, 0.3822], ["C", 0.1667, 0.1667, 0.3822], ["C", 0.3333, 0.5, 0.3822], ["C", 0.5, 0.8333, 0.3822], ["C", 0.5, 0.3333, 0.3822], ["C", 0.6667, 0.6667, 0.3822], ["C", 0.8333, 0.0, 0.3822], ["C", 0.6667, 0.1667, 0.3822], ["C", 0.8333, 0.5, 0.3822], ["C", 0.0, 0.8333, 0.3822], ["C", 0.0, 0.3333, 0.3822], ["H", 0.1667, 0.6667, 0.3577], ["H", 0.3333, 0.0, 0.3577], ["H", 0.1667, 0.1667, 0.3577], ["H", 0.3333, 0.5, 0.3577], ["H", 0.5, 0.8333, 0.3577], ["H", 0.5, 0.3333, 0.3577], ["H", 0.6667, 0.6667, 0.3577], ["H", 0.8333, 0.0, 0.3577], ["H", 0.6667, 0.1667, 0.3577], ["H", 0.8333, 0.5, 0.3577], ["H", 0.0, 0.8333, 0.3577], ["H", 0.0, 0.3333, 0.3577], ["Si", 0.9962, 0.4959, 0.002], ["Si", 0.1598, 0.8298, 0.9995], ["Si", 0.0017, 0.9992, 0.0015], ["Si", 0.167, 0.3372, 0.0009], ["Si", 0.3316, 0.6653, 0.0002], ["Si", 0.33, 0.1669, 0.9996], ["Si", 0.4982, 0.5046, 0.9964], ["Si", 0.6711, 0.8351, 0.0005], ["Si", 0.4985, 0.9991, 0.9992], ["Si", 0.6638, 0.3289, 0.9986], ["Si", 0.8288, 0.6641, 0.0008], ["Si", 0.8389, 0.164, 0.9991], ["C", 0.1649, 0.6659, 0.0144], ["C", 0.3306, 0.9988, 0.0134], ["C", 0.1664, 0.1684, 0.0142], ["C", 0.3332, 0.5007, 0.0147], ["C", 0.5006, 0.8336, 0.0132], ["C", 0.4984, 0.3344, 0.0125], ["C", 0.6645, 0.6659, 0.0142], ["C", 0.8351, 0.9996, 0.0151], ["C", 0.6685, 0.1638, 0.0128], ["C", 0.8291, 0.4969, 0.0145], ["C", 0.9972, 0.8311, 0.0149], ["C", 0.9986, 0.3313, 0.0152], ["Si", 0.1665, 0.6667, 0.0576], ["Si", 0.3327, 0.9997, 0.0571], ["Si", 0.167, 0.1674, 0.0576], ["Si", 0.3337, 0.5001, 0.0575], ["Si", 0.5002, 0.8334, 0.0572], ["Si", 0.4997, 0.3341, 0.0565], ["Si", 0.6658, 0.6659, 0.0573], ["Si", 0.8335, 0.9999, 0.0579], ["Si", 0.6673, 0.166, 0.0569], ["Si", 0.8318, 0.4991, 0.0576], ["Si", 0.9995, 0.8327, 0.0578], ["Si", 0.9995, 0.3326, 0.0579], ["C", 0.1667, 0.5, 0.0719], ["C", 0.3333, 0.8333, 0.0719], ["C", 0.1667, 1.0, 0.0719], ["C", 0.3333, 0.3333, 0.0719], ["C", 0.5, 0.6667, 0.0719], ["C", 0.5, 0.1667, 0.0719], ["C", 0.6667, 0.5, 0.0719], ["C", 0.8333, 0.8333, 0.0719], ["C", 0.6667, 1.0, 0.0719], ["C", 0.8333, 0.3333, 0.0719], ["C", 0.0, 0.6667, 0.0719], ["C", 0.0, 0.1667, 0.0719], ["Si", 0.1667, 0.5, 0.1152], ["Si", 0.3333, 0.8333, 0.1152], ["Si", 0.1667, 1.0, 0.1152], ["Si", 0.3333, 0.3333, 0.1152], ["Si", 0.5, 0.6667, 0.1152], ["Si", 0.5, 0.1667, 0.1152], ["Si", 0.6667, 0.5, 0.1152], ["Si", 0.8333, 0.8333, 0.1152], ["Si", 0.6667, 1.0, 0.1152], ["Si", 0.8333, 0.3333, 0.1152], ["Si", 0.0, 0.6667, 0.1152], ["Si", 0.0, 0.1667, 0.1152], ["C", 0.1667, 0.6667, 0.1297], ["C", 0.3333, 0.0, 0.1297], ["C", 0.1667, 0.1667, 0.1297], ["C", 0.3333, 0.5, 0.1297], ["C", 0.5, 0.8333, 0.1297], ["C", 0.5, 0.3333, 0.1297], ["C", 0.6667, 0.6667, 0.1297], ["C", 0.8333, 0.0, 0.1297], ["C", 0.6667, 0.1667, 0.1297], ["C", 0.8333, 0.5, 0.1297], ["C", 0.0, 0.8333, 0.1297], ["C", 0.0, 0.3333, 0.1297], ["Si", 0.1667, 0.6667, 0.1728], ["Si", 0.3333, 0.0, 0.1728], ["Si", 0.1667, 0.1667, 0.1728], ["Si", 0.3333, 0.5, 0.1728], ["Si", 0.5, 0.8333, 0.1728], ["Si", 0.5, 0.3333, 0.1728], ["Si", 0.6667, 0.6667, 0.1728], ["Si", 0.8333, 0.0, 0.1728], ["Si", 0.6667, 0.1667, 0.1728], ["Si", 0.8333, 0.5, 0.1728], ["Si", 0.0, 0.8333, 0.1728], ["Si", 0.0, 0.3333, 0.1728], ["C", 1.0, 0.5, 0.1871], ["C", 0.1667, 0.8333, 0.1871], ["C", 0.0, 0.0, 0.1871], ["C", 0.1667, 0.3333, 0.1871], ["C", 0.3333, 0.6667, 0.1871], ["C", 0.3333, 0.1667, 0.1871], ["C", 0.5, 0.5, 0.1871], ["C", 0.6667, 0.8333, 0.1871], ["C", 0.5, 1.0, 0.1871], ["C", 0.6667, 0.3333, 0.1871], ["C", 0.8333, 0.6667, 0.1871], ["C", 0.8333, 0.1667, 0.1871], ["Si", 1.0, 0.5, 0.2304], ["Si", 0.1667, 0.8333, 0.2304], ["Si", 0.0, 0.0, 0.2304], ["Si", 0.1667, 0.3333, 0.2304], ["Si", 0.3333, 0.6667, 0.2304], ["Si", 0.3333, 0.1667, 0.2304], ["Si", 0.5, 0.5, 0.2304], ["Si", 0.6667, 0.8333, 0.2304], ["Si", 0.5, 1.0, 0.2304], ["Si", 0.6667, 0.3333, 0.2304], ["Si", 0.8333, 0.6667, 0.2304], ["Si", 0.8333, 0.1667, 0.2304], ["C", 0.1667, 0.6667, 0.2449], ["C", 0.3333, 0.0, 0.2449], ["C", 0.1667, 0.1667, 0.2449], ["C", 0.3333, 0.5, 0.2449], ["C", 0.5, 0.8333, 0.2449], ["C", 0.5, 0.3333, 0.2449], ["C", 0.6667, 0.6667, 0.2449], ["C", 0.8333, 0.0, 0.2449], ["C", 0.6667, 0.1667, 0.2449], ["C", 0.8333, 0.5, 0.2449], ["C", 0.0, 0.8333, 0.2449], ["C", 0.0, 0.3333, 0.2449], ["H", 0.1667, 0.6667, 0.2694], ["H", 0.3333, 0.0, 0.2694], ["H", 0.1667, 0.1667, 0.2694], ["H", 0.3333, 0.5, 0.2694], ["H", 0.5, 0.8333, 0.2694], ["H", 0.5, 0.3333, 0.2694], ["H", 0.6667, 0.6667, 0.2694], ["H", 0.8333, 0.0, 0.2694], ["H", 0.6667, 0.1667, 0.2694], ["H", 0.8333, 0.5, 0.2694], ["H", 0.0, 0.8333, 0.2694], ["H", 0.0, 0.3333, 0.2694], ["O", 0.84, 0.6676, 0.666], ["O", 0.8542, 0.501, 0.7166], ["Hf", 0.307, 0.8244, 0.9354], ["O", 0.8166, 0.7544, 0.806], ["O", 0.8739, 0.1572, 0.9616], ["O", 0.223, 0.5398, 0.8091], ["Be", 0.6811, 0.1738, 0.6799], ["O", 0.1773, 0.1424, 0.8953], ["O", 0.6837, 0.8503, 0.8517], ["O", 0.1673, 0.3583, 0.9632], ["Be", 0.7363, 0.174, 0.8508], ["O", 0.9717, 0.9458, 0.8482], ["Hf", 0.6602, 0.3716, 0.865], ["O", 0.4731, 0.5244, 0.7993], ["O", 0.4406, 0.6801, 0.7644], ["Be", 0.406, 0.8045, 0.7674], ["Be", 0.1787, 0.6764, 0.6761], ["O", 0.5254, 0.0276, 0.6662], ["Be", 0.6112, 0.6933, 0.9459], ["Hf", 0.8067, 0.8028, 0.883], ["Hf", 0.9596, 0.6203, 0.9385], ["O", 0.1417, 0.6742, 0.7114], ["O", 0.701, 0.5239, 0.7679], ["O", 0.6406, 0.6446, 0.7215], ["Hf", 0.4789, 0.5069, 0.8949], ["N", 0.0373, 0.5061, 0.6658], ["O", 0.1626, 0.3259, 0.6649], ["O", 0.7184, 0.8902, 0.7769], ["O", 0.2056, 0.3794, 0.7671], ["Be", 0.2528, 0.5098, 0.8448], ["O", 0.0029, 0.999, 0.9638], ["Hf", 0.8592, 0.3458, 0.7454], ["O", 0.6792, 0.3296, 0.6657], ["O", 0.7389, 0.2317, 0.8833], ["O", 0.8599, 0.0022, 0.7121], ["O", 0.3594, 0.968, 0.7183], ["Hf", 0.4769, 0.1757, 0.9344], ["O", 0.009, 0.3487, 0.9139], ["Be", 0.8552, 0.9864, 0.948], ["Be", 0.8707, 0.3373, 0.9018], ["N", 0.3195, 0.9922, 0.9119], ["O", 0.6331, 0.4263, 0.819], ["O", 0.4219, 0.5962, 0.8575], ["Be", 0.3434, 0.5404, 0.7859], ["O", 0.6749, 0.8378, 0.6648], ["Hf", 0.4891, 0.6816, 0.6948], ["O", 0.1482, 0.6511, 0.9121], ["N", 0.0344, 0.3886, 0.7181], ["O", 0.1409, 0.5263, 0.8656], ["Be", 0.4992, 0.446, 0.8257], ["Be", 0.5102, 0.7599, 0.8489], ["O", 0.8642, 0.4851, 0.9012], ["Be", 0.1488, 0.611, 0.7912], ["Hf", 0.2062, 0.167, 0.8523], ["Hf", 0.8281, 0.9639, 0.8182], ["O", 0.8629, 0.4716, 0.8432], ["O", 0.6499, 0.3081, 0.9616], ["Be", 0.1542, 0.489, 0.9017], ["O", 0.67, 0.2799, 0.7723], ["Be", 0.0125, 0.0079, 0.7042], ["O", 0.3184, 0.1592, 0.9611], ["N", 0.0579, 0.1034, 0.7991], ["Be", 0.4475, 0.9243, 0.695], ["Hf", 0.1169, 0.9811, 0.9254], ["O", 0.2107, 0.9966, 0.7688], ["Be", 0.594, 0.3657, 0.7836], ["Hf", 0.0671, 0.8975, 0.8051], ["Hf", 0.1515, 0.8238, 0.7383], ["Hf", 0.8519, 0.5729, 0.803], ["Be", 0.0133, 0.3001, 0.9466], ["N", 0.1409, 0.8177, 0.9594], ["O", 0.4194, 0.3391, 0.8532], ["O", 0.5959, 0.1677, 0.8373], ["Hf", 0.7265, 0.0164, 0.7405], ["O", 0.1369, 0.8044, 0.6626], ["O", 0.1641, 0.1572, 0.7202], ["O", 0.8118, 0.1421, 0.6642], ["O", 0.5064, 0.5018, 0.6664], ["Hf", 0.6883, 0.5014, 0.6982], ["O", 0.0513, 0.7256, 0.8292], ["Be", 0.8215, 0.9941, 0.6763], ["O", 0.4825, 0.9956, 0.961], ["O", 0.5382, 0.8673, 0.7157], ["Hf", 0.3212, 0.3058, 0.6924], ["O", 0.879, 0.1865, 0.7675], ["O", 0.263, 0.0244, 0.8299], ["O", 0.2452, 0.7529, 0.7739], ["O", 0.827, 0.658, 0.9631], ["O", 0.5027, 0.3205, 0.7143], ["O", 0.3242, 0.1716, 0.6628], ["O", 0.8897, 0.9554, 0.9144], ["O", 0.85, 0.1608, 0.8303], ["Hf", 0.2174, 0.189, 0.7655], ["O", 0.426, 0.2577, 0.7743], ["Be", 0.067, 0.3847, 0.6818], ["O", 0.6213, 0.708, 0.9104], ["Hf", 0.0283, 0.6242, 0.8696], ["N", 0.6866, 0.1725, 0.7191], ["O", 0.0236, 0.8675, 0.7102], ["O", 0.9818, 0.4779, 0.7853], ["O", 0.5323, 0.3386, 0.9043], ["O", 0.9768, 0.9977, 0.6647], ["Be", 0.9983, 0.7924, 0.679], ["Be", 0.3215, 0.5044, 0.9487], ["Be", 0.0073, 0.5208, 0.7026], ["O", 0.9939, 0.7378, 0.7716], ["O", 0.3266, 0.6629, 0.9623], ["O", 0.9883, 0.7777, 0.9], ["O", 0.6919, 0.5805, 0.871], ["N", 0.4889, 0.5331, 0.958], ["N", 0.3465, 0.7064, 0.6674], ["Be", 0.186, 0.4278, 0.7329], ["O", 0.299, 0.4945, 0.9125], ["O", 0.3305, 0.4849, 0.7138], ["Hf", 0.0365, 0.306, 0.8039], ["O", 0.5019, 0.9815, 0.7727], ["Hf", 0.438, 0.0045, 0.8167], ["Hf", 0.5066, 0.152, 0.742], ["Hf", 0.6326, 0.6685, 0.7698], ["O", 0.9843, 0.4838, 0.9646], ["O", 0.1663, 0.3247, 0.8399], ["O", 0.4437, 0.8475, 0.8352], ["O", 0.6984, 0.8473, 0.9627]]}, "definitions": "The barrier for holes is the channel's valence edge less the insulator's, and that for electrons is the insulator's conduction edge less the channel's. By our own rule, the glass's valence edge passes over one filled level for every 20 anions, which in oxides usually puts it 0.2 to 0.7 eV under the highest, and with nitrogen can put it further. Its conduction edge passes over up to as many empty levels that are spread over fewer than ten atoms.", "run_times": ["r²SCAN and HSE06 on the channel's crystal (8 atoms): 8 s on 16 vCPUs (Intel Xeon).", "melt, quench and vibrations of the glass with PET-MAD, 6 runs (117 atoms): 2,008 to 2,180 s each on 4 vCPUs (AMD EPYC, Intel Xeon).", "r²SCAN relaxation of the glass in the DFT code, 6 runs (117 atoms): 238 to 533 s each on 16 vCPUs (Intel Xeon).", "levels of the glass in the DFT code, once with HSE06 and twice with dielectric-dependent PBE0, 6 runs (117 atoms): 568 to 757 s each on 16 vCPUs (Intel Xeon).", "melt and quench of the insulator on the channel with PET-MAD, 10 runs (291 atoms): 993 to 1,577 s each on 16 vCPUs (AMD EPYC).", "r²SCAN relaxation of the stack in the DFT code, 10 runs (387 atoms): 249 to 673 s each on 16 vCPUs (Intel Xeon)."]}